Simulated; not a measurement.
{"fragment": "CH3NHCH2", "formula": "C2H6N", "face": "CoSi₂(111)", "about": "Part of a network of reactions for the thermal atomic layer deposition of CoSi2 on itself. The slab was cut from the crystal at rev-vdW-DF2's lattice (a = 5.349 Å), and is 10.7 Å thick, with its lowest 50% of atoms held and Si outermost. In rev-vdW-DF2 it had the lowest surface energy of 18 endings of 9 low-index faces that aren't polar, each in its smallest cell, at chemical potentials midway between those of the film's equilibria with its two neighbouring solids. In rev-vdW-DF2's tests of this slab with Cl, CO and an adatom, a finer k-mesh than the energies' moved an energy of adsorption by up to 0.02 eV (1.6%), a wider cell (where the site was the same) by 0.01 eV (1.2%), and more held layers by 0.09 eV (7.5%), where the percentages are of those energies' mean size.", "method": "Plane-wave PAW DFT. rev-vdW-DF2 made the structures and vibrations, from starts that learned potentials proposed, and r²SCAN+rVV10, optB88-vdW and RPBE are single points on those structures. optB88-vdW is close kin to rev-vdW-DF2, so their agreement shows little, and RPBE has no dispersion, so it binds large fragments too weakly. A star marks what is adsorbed. Each fragment is alone in its cell on a clean face, where a film that grows is crowded and rough. Energies are electronic, with no zero-point energy unless they say so. The slab is Co36Si72, with its lowest 54 atoms held, in a cell of 1.12 nm² by 27.5 Å, with a dipole correction. Its k-mesh is 2×2 shifted for structures and 3×3 shifted for energies, which are extrapolated from a Gaussian smearing of 0.2 eV. Each energy had a search for lower electronic states. rev-vdW-DF2's also tested for a magnet, and the other methods have spin only where it found one. Free molecules and solids were relaxed in rev-vdW-DF2 too, in cells and meshes of their own, and each method has one cutoff for them and the slab. Atoms count as bonded within 1.22 times the sum of their covalent radii plus 0.1 Å, and hollows of different stacking aren't told apart. Wavenumbers are with the slab held still, so by the reduced mass the stretch of a bond to one of its atoms is too low, by up to about half where that atom is much the lighter.", "search": "The learned potential PET-MAD relaxed 112 starts, which were made by docking it at random sites. It then tried 64 changes to the lowest. Another learned potential relaxed 144 more starts. DFT relaxed 5 of the proposed structures.", "known_errors": ["Against 9 binding energies of H, O and small molecules on Ru, Rh and Ir, derived from measurements, the mean absolute error was 0.33 eV (29% of the mean size) in rev-vdW-DF2, 0.49 (43%) in r²SCAN+rVV10, 0.33 (29%) in optB88-vdW and 0.29 (25%) in RPBE. In rev-vdW-DF2, all of them were too strong. RPBE's error is mostly that of NH₃ and two alkanes, which it binds too weakly or not at all. In rev-vdW-DF2, 7 differences between them of over 0.2 eV (0.61 on average) were 25% off, and 100% had the right sign. So rev-vdW-DF2 missed our pass mark (0.2 eV and 25%, with differences under 50% off and 85% right in sign). Trends between faces are barely tested. No measured case had a halogen, a precursor or a large ligand, or was on Mo or a compound.", "A random 75 early fragments were searched again, about three times as hard and from another seed. In rev-vdW-DF2 that found a state over 0.1 eV lower (3% of a mean formation energy) in 6 of them, by at most 0.8 eV. The larger ones among them had had about 50 to 65 starts on PET-MAD, where later ones have 112."], "formation_energy_eV": {"reaction": "2 CH4(g) + NH3(g) → CH3NHCH2* + 2.5 H2(g)", "rev-vdW-DF2": 1.4, "r²SCAN+rVV10": 1.41, "optB88-vdW": 1.44, "RPBE": 2.51, "range": "1.11 eV, 66% of their mean size (0.04 eV without RPBE)", "signs": "agree"}, "in_rev-vdW-DF2": {"bonded": "C to 1 Co; N to 1 Si", "bonds_to_the_slab_Å": {"C1–Co(s)": [2.08], "N4–Si(s)": [1.91]}, "own_bonds_Å": {"C1–H2": 1.1, "C1–H3": 1.1, "C1–N4": 1.51, "N4–H5": 1.03, "N4–C6": 1.48, "C6–H7": 1.1, "C6–H8": 1.1, "C6–H9": 1.1}, "bader_charge_e": -0.37, "bader_charges_e": {"C1": 0.02, "H2": 0.02, "H3": 0.01, "N4": -1.21, "H5": 0.38, "C6": 0.29, "H7": 0.04, "H8": 0.02, "H9": 0.04}, "work_function_eV": {"clean": 5.15, "with_it": 4.15}, "d_band_centre_of_the_bonded_atoms_when_clean_eV": -1.26, "largest_move_of_a_slab_atom_Å": 0.23, "poses_and_their_eV_above_it_on_the_structures_mesh": [["C to 1 Co; N to 1 Si", 0.0], ["C to 1 Si; N to 1 Co", 0.12], ["C to 1 Co; N to 1 Si", 0.14], ["C to 1 Si; N to 1 Si", 0.23], ["C to 1 Si", 0.25]], "structure_Å": "C1 0.00 0.00 1.55; H2 0.85 0.01 2.25; H3 -0.67 0.84 1.79; N4 -0.83 -1.24 1.78; H5 -0.21 -2.06 1.83; C6 -1.77 -1.23 2.92; H7 -2.49 -0.42 2.76; H8 -1.23 -1.08 3.86; H9 -2.31 -2.19 2.94; Co(s) 0.53 -0.03 -0.46; Si(s) -1.42 -1.23 -0.04"}, "run_times": ["a search for a fragment's poses with the learned potential PET-MAD (117 atoms): 631 s on 16 vCPUs (AMD EPYC).", "relaxations with a learned potential, and not DFT (117 atoms): 21 s on one shared H100.", "rev-vdW-DF2 relaxation of a slab, 6 runs (108 to 117 atoms): 32 to 101 s each on 16 vCPUs (AMD EPYC).", "rev-vdW-DF2 single point on a slab, with a search for lower electronic states, 3 runs (108 to 117 atoms): 19 to 269 s each on 16 vCPUs (AMD EPYC).", "r²SCAN+rVV10 single point on a slab, with a search for lower electronic states, 2 runs (108 to 117 atoms): 115 to 210 s each on 16 vCPUs (AMD EPYC, Intel Xeon).", "optB88-vdW single point on a slab, with a search for lower electronic states, 2 runs (108 to 117 atoms): 45 to 90 s each on 16 vCPUs (AMD EPYC, Intel Xeon).", "RPBE single point on a slab, with a search for lower electronic states, 2 runs (108 to 117 atoms): 34 to 71 s each on 16 vCPUs (AMD EPYC).", "rev-vdW-DF2 force constants of an adsorbate by finite differences in the DFT code, 2 runs (117 atoms): 638 to 950 s each on 16 vCPUs (AMD EPYC)."]}